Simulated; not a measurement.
{"formula": "MgTe", "space_group": "F-43m", "property": "Raman spectrum", "method": {"name": "harmonic modes at Γ, from force constants by displacements in r²SCAN+rVV10, and Born charges and Raman tensors by perturbation theory in r²SCAN, with Placzek's formula for a powder's areas at 532 nm and 300 K, off resonance", "program": "The DFT code, with our own scripts for the modes, their symmetries and their areas", "known_error": "In our tests on 40 insulators, half of 110 measured Raman lines were met within 1.4%, and nine in ten within 7%; the line of largest area was the one that is measured strongest in 8 of 10 crystals (whose spectra we took from memory), and no efficiency was set against a measured one."}, "notes": ["The values leave out spin–orbit coupling.", "The remaining notes are on the crystal's structure and ground state.", "The gap in r²SCAN+rVV10 is typically 20 to 30% too narrow, by our tests.", "With spin–orbit coupling a gap in r²SCAN+rVV10 is usually too narrow, so it needn't be nearer the real one than the gap without."], "values": {"lines_allowed_by_symmetry": 1, "strongest_line_cm-1": 242, "strongest_line_percent_of_area": 100, "strongest_line_efficiency_1e-9_per_cm_per_sr": 19, "total_efficiency_1e-9_per_cm_per_sr": 19, "lines": [{"frequency_cm-1": 242, "symmetry": "T2", "area_percent_of_strongest": 100, "kinetic_energy_and_motion": "Mg 84%, Te 16%"}], "optical_modes_by_where_symmetry_allows_them": {"Raman and infrared": "T2"}, "mean_electronic_permittivity": 4.97}, "structure": {"cell": {"a": 6.441}, "sites": [["Mg", "4a", 0, 0, 0], ["Te", "4c", 0.25, 0.25, 0.25]], "relaxed_in": "r²SCAN+rVV10", "starting_structure": "a calculated one from the Open Quantum Materials Database"}, "ground_state": {"method": "r²SCAN+rVV10", "program": "dft", "energy_above_hull_meV_per_atom": 0, "magnetic_order": "none"}, "notes_on_the_results": {"notes": ["Polar modes are given at their transverse frequencies, with only the Raman area that is scattered within about 15 cm⁻¹ of those. Their longitudinal and oblique waves scatter at other frequencies, up to 292 cm⁻¹, and are left out of the lines, the total and the shares.", "A separate calculation of its harmonic spectrum, by frozen waves, found no imaginary mode at its own wavevectors."]}, "run_times": {"this_property": ["r²SCAN+rVV10 finite-difference Γ-point phonons with their ground state (2 atoms, 5×5×5 k-mesh): 9 s on 4 vCPUs (Intel Xeon Platinum 8259CL).", "r²SCAN DFPT permittivity and Born charges with their ground state (2 atoms, 5×5×5 k-mesh, further k-points of its own for the field's response): 4 s on 4 vCPUs (Intel Xeon 6975P-C).", "r²SCAN DFPT Raman tensors and χ⁽²⁾ with their ground state (2 atoms, 4×4×4 k-mesh, 6×6×6 k-mesh for the density and further k-points of its own for the field's response): 14 s on 16 vCPUs (AMD EPYC).", "Together these used 4.6 vCPU-minutes."]}}